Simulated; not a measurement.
{"formula": "La2PtZn", "space_group": "P2_1/m", "property": "Bader charges", "method": {"name": "r²SCAN, with Bader's analysis of the density", "program": "our DFT code", "known_error": "In our tests on over 100 crystals, our DFT code's and VASP's mean charges of an element differed by 0.01 e in the median, and by about 0.3 e at most, in perchlorates, where our DFT code's match a calculation with all the electrons."}, "notes": ["A Bader charge is not an oxidation state: in a salt it's usually smaller, and in an alloy it also counts how the atoms share the space.", "Our own script averages the atoms' charges, and gives any maximum of the density on a bond between two like atoms of a non-metal or metalloid to those atoms.", "Electrons between the atoms, as in an electride, count as an atom's unless the density has a maximum there.", "The values leave out spin–orbit coupling."], "caution": "The crystal's structure or ground state is in some doubt; see the notes after the results.", "values": {"mean_charges_e": {"La": 1.33, "Pt": -1.89, "Zn": -0.78}, "mean_basin_volumes_Å3": {"La": 24.7, "Pt": 31.7, "Zn": 24.3}}, "structure": {"cell": {"a": 6.134, "b": 4.606, "c": 7.98, "beta": 110.67}, "sites": [["La", "2e", 0.2221, 0.25, 0.4383], ["La", "2e", 0.2353, 0.25, 0.9211], ["Pt", "2e", 0.6339, 0.25, 0.2862], ["Zn", "2e", 0.6597, 0.25, 0.788]], "relaxed_in": "r²SCAN", "starting_structure": "a calculated one from the Alexandria database"}, "ground_state": {"method": "r²SCAN", "program": "our DFT code", "energy_above_hull_meV_per_atom": 24, "magnetic_order": "none"}, "notes_on_the_results": {"notes": ["The remaining notes are on the crystal's structure and ground state.", "Learned potentials relaxed some other structures of this formula and put them higher, and DFT didn't calculate them, so one may still be lower."]}, "run_times": {"this_property": ["Our DFT code, r²SCAN single point with Bader charges (8 atoms, 420 k-points): 12 s on 16 vCPUs (Intel Xeon)."]}}